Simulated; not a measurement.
{"formula": "SbCl5", "space_group": "P6_3/mmc", "property": "Bader charges", "method": {"name": "r²SCAN+rVV10, with Bader's analysis of the density", "program": "our DFT code", "known_error": "In our tests on over 100 crystals, our DFT code's and VASP's mean charges of an element differed by 0.01 e in the median, and by about 0.3 e at most, in perchlorates, where our DFT code's match a calculation with all the electrons."}, "notes": ["A Bader charge is not an oxidation state: in a salt it's usually smaller, and in an alloy it also counts how the atoms share the space.", "Our own script averages the atoms' charges, and gives any maximum of the density on a bond between two like atoms of a non-metal or metalloid to those atoms.", "The values leave out spin–orbit coupling.", "The remaining notes are on the crystal's structure and ground state.", "A real form can lie above another if it is made at high pressure or temperature. DFT can also misrank two forms, as r²SCAN puts rutile above anatase, and hcp Co above bcc."], "caution": "The crystal's structure or ground state is in some doubt; see the notes after the results.", "structure": {"cell": {"a": 7.339, "c": 7.882}, "sites": [["Sb", "2c", "1/3", "2/3", 0.25], ["Cl", "4f", "1/3", "2/3", 0.5492], ["Cl", "6h", 0.152, 0.304, 0.25]], "relaxed_in": "r²SCAN+rVV10", "starting_structure": "a measured one from the Crystallography Open Database"}, "values": {"mean_charges_e": {"Sb": 2.33, "Cl": -0.47}, "mean_basin_volumes_Å3": {"Sb": 14.3, "Cl": 33.4}}, "ground_state": {"method": "r²SCAN+rVV10", "program": "our DFT code", "energy_above_hull_meV_per_atom": 30, "magnetic_order": "none"}, "notes_on_the_results": {"notes": ["The remaining notes are on the crystal's structure and ground state.", "The crystal lies 30 meV per atom above another structure of this formula, a measured one (COD 1535165) in space group P2_1/c, made of separate Sb₂Cl₁₀ molecules.", "In our tests on crystals of molecules, so narrow a gap in r²SCAN+rVV10 was typically 25 to 40% narrower than HSE06's, which may itself be too narrow."]}, "run_times": {"this_property": ["Our DFT code, r²SCAN+rVV10 single point with Bader charges (12 atoms, 5×5×5 k-mesh): 23 s on 4 vCPUs (Intel Xeon)."]}}